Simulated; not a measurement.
{"formula": "Sr2PdO3", "space_group": "Immm", "property": "Seebeck coefficient against doping and temperature", "of": {"carriers": "electrons"}, "method": {"name": "Boltzmann equation at a constant relaxation time, on HSE06's bands with spin–orbit coupling, as our own script fitted them to its levels and r²SCAN's", "program": "The DFT code and BoltzTraP2 26.3.1", "known_error": "In our tests on 16 doped crystals with gaps under 1 eV in r²SCAN, it missed 66 measured coefficients by 20 μV/K in the median, and nine in ten by under 70."}, "notes": ["BoltzTraP2 interpolated the bands from 555 k-points that symmetry leaves distinct, and misses further points near the edges by about 1 meV.", "Each mass is that of one parabolic band with as many electrons and the same conductivity or Seebeck coefficient.", "While one sign of carrier conducts, the coefficient depends on how the relaxation time changes with energy, and not on its length. The second set of values has scattering in proportion to the density of states, which in doped crystals missed measurements by more, nearly always falling short, and sometimes had the wrong sign.", "The highest power factor is sought among the dopings of 10¹⁷ to 10²¹ per cm³ that give the coefficient the carriers' own sign, and leave the Fermi level within 0.5 eV of the gap.", "Doping only moves the Fermi level in the static crystal's bands, which is crude at 10²¹ per cm³. Phonon drag and polarons are left out, and whether the crystal can be so doped or so heated isn't calculated."], "caution": "Some of these results are doubtful; see the notes after them.", "structure": {"cell": {"a": 3.533, "b": 4, "c": 12.797}, "sites": [["Sr", "4i", 0, 0, 0.353], ["Pd", "2a", 0, 0, 0], ["O", "2d", 0.5, 0, 0.5], ["O", "4i", 0, 0, 0.1602]], "relaxed_in": "r²SCAN", "starting_structure": "a measured one from the Crystallography Open Database"}, "values": {"net_doping_per_cm3": [1e+18, 1e+19, 1e+20, 1e+21], "seebeck_coefficient_microvolt_per_K": {"300 K": [-605, -408, -213, -48], "600 K": [-672, -473, -276, -88], "900 K": [-708, -509, -311, -118]}, "seebeck_coefficient_with_scattering_by_density_of_states_microvolt_per_K": {"300 K": [-561, -366, -190, -44], "600 K": [-654, -456, -262, -80], "900 K": [-696, -497, -300, -111]}, "seebeck_coefficient_by_axis_microvolt_per_K": {"a": {"300 K": [-606, -408, -214, -46], "600 K": [-669, -470, -272, -76], "900 K": [-694, -496, -297, -90]}, "b": {"300 K": [-606, -408, -214, -48], "600 K": [-672, -474, -276, -89], "900 K": [-708, -510, -312, -118]}, "c": {"300 K": [-517, -320, -131, -25], "600 K": [-596, -398, -204, -53], "900 K": [-643, -445, -249, -77]}}, "conductivity_over_relaxation_time_1e18_per_ohm_m_s": {"300 K": [0.055, 0.55, 5.5, 53], "600 K": [0.054, 0.54, 5.4, 52], "900 K": [0.053, 0.53, 5.2, 50]}, "conductivity_over_relaxation_time_by_axis_1e18_per_ohm_m_s": {"a": {"300 K": [0.0047, 0.047, 0.47, 4.5], "600 K": [0.0046, 0.046, 0.46, 4.2], "900 K": [0.0043, 0.043, 0.43, 3.8]}, "b": {"300 K": [0.16, 1.6, 16, 150], "600 K": [0.16, 1.6, 16, 150], "900 K": [0.15, 1.5, 15, 150]}, "c": {"300 K": [0.0017, 0.016, 0.12, 0.37], "600 K": [0.00085, 0.0084, 0.074, 0.36], "900 K": [0.0006, 0.0059, 0.055, 0.34]}}, "fermi_level_above_the_conduction_band_bottom_eV": {"300 K": [-0.11, -0.05, 0.01, 0.17], "600 K": [-0.28, -0.16, -0.04, 0.17], "900 K": [-0.46, -0.29, -0.1, 0.15]}, "conductivity_mass_in_electron_masses": {"300 K": [0.51, 0.51, 0.51, 0.54], "600 K": [0.52, 0.52, 0.52, 0.55], "900 K": [0.54, 0.54, 0.54, 0.56]}, "seebeck_mass_in_electron_masses": {"300 K": [2.4, 2.4, 2.3, 1.6], "600 K": [2.0, 2.0, 1.9, 1.6], "900 K": [1.7, 1.7, 1.7, 1.5]}, "highest_power_factor_over_relaxation_time_1e10_W_per_m_K2_s": {"300 K": 27, "600 K": 54, "900 K": 78}, "doping_at_that_power_factor_per_cm3": {"300 K": 2e+20, "600 K": 4e+20, "900 K": 5e+20}, "seebeck_coefficient_at_that_power_factor_microvolt_per_K": {"300 K": -160, "600 K": -169, "900 K": -170}, "gap_of_these_bands_eV": 2.03}, "ground_state": {"method": "r²SCAN", "program": "dft", "energy_above_hull_meV_per_atom": 0, "magnetic_order": "none"}, "notes_on_the_results": {"notes": ["The bands are r²SCAN's, corrected by a fit to HSE06's own levels at 69 k-points. Near the edges the fit misses a point that is left out of it by about 4 meV, on average.", "The bands have a gap of 2.03 eV, against a gap of 0.57 eV in r²SCAN with spin–orbit coupling.", "Within 0.3 eV of their bottom, the conduction bands have minima at Γ (one valley).", "The values without an axis are for grains of all orientations side by side. It can conduct under 5% as well along a and along c as it does at best, so the coefficient there is of little use.", "The remaining notes are on the crystal's structure and ground state.", "In our tests on compounds of Rh, Ir, Pd, Pt or Au with oxygen or a halogen, so narrow a gap in r²SCAN was typically 45 to 65% narrower than HSE06's, which may itself be too wide."]}, "run_times": {"this_property": ["r²SCAN+SOC single point with band energies, 6 runs (6 atoms, 240 k-points): from 9 s (bands at 21 k-points) to 15 s (bands at 128 k-points) on 16 vCPUs (AMD EPYC), summing to 73 s.", "r²SCAN+SOC single point with band energies (6 atoms, 240 k-points, bands at 4 k-points): 15 s on 4 vCPUs (AMD EPYC).", "Gaussian-process model of a hybrid's correction to the bands, 3 runs: 1 to 2 s each on 4 vCPUs (AMD EPYC), summing to 4 s.", "HSE06+SOC single point with band energies, 2 runs (6 atoms, 72 k-points, light settings): 44 s (bands at 20 k-points) and 46 s (bands at 28 k-points) on 16 vCPUs (AMD EPYC).", "BoltzTraP2, band interpolation and Boltzmann transport (6 atoms, 5 bands, 555 irreducible k-points): 6 s on 4 vCPUs (AMD EPYC).", "BoltzTraP2, band interpolation and search for valleys (6 atoms, 5 bands, 555 irreducible k-points): 5 s on 4 vCPUs (AMD EPYC).", "Together these used 45 vCPU-minutes."]}}